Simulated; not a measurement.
{"formula": "Na2HgMnCl6", "space_group": "P2_1/c", "property": "orbital make-up of the electronic states", "method": {"name": "r²SCAN+U (U = 1.7 eV on Mn), with Löwdin's projections of the states", "program": "our DFT code", "known_error": "In our tests on eleven compounds of Cr to Ni, VASP's U, which acts on other orbitals than our DFT code's, gave the d states 1 to 9 points more of the valence edge, in one made the lowest empty state another band's, and moved the d states' centre up by up to 0.4 eV and the anion's p down by up to 0.6 in the five where those were compared, while another choice of orbitals often changes a share by 10 to 60% of itself."}, "notes": ["Our DFT code projects the states on free atoms' orbitals, made orthogonal by Löwdin's method, and our own script averages over energy, so counts and shares are approximate.", "A shell's centre is the mean energy of the middle 80% of its filled states, over all its element's atoms, and its marks are the means around their 10% and 90% points. Its count includes its share of the bonds, so a formally empty shell has one too.", "Energies are from the valence-band top, and states are counted down to −12 eV, or −17 for Hg 5d and Cl 3p. A shell may have gaps between its marks, so its centre is a mean and needn't be a level. Weight in a distant band can pull a mark far out, and the centre too.", "The U lowers the filled states of the shell that it acts on and raises the empty ones, so these figures depend on its size.", "The shares of the highest filled and the lowest empty state are means over any states that are degenerate with them. Those within 0.3 eV can differ, since a flatter band nearby can outweigh that state.", "These states are calculated without spin–orbit coupling, which would split Hg 5d.", "The remaining notes are on the crystal's structure and ground state.", "In our tests on five chlorides and bromides, the gap in r²SCAN with a U was up to 1.5 eV too narrow.", "r²SCAN+U can choose the wrong magnetic order, or give one to a crystal that really has none."], "caution": "Some of these results are doubtful; see the notes after them.", "structure": {"cell": {"a": 6.617, "b": 7.105, "c": 11.836, "beta": 123.63}, "sites": [["Na", "4e", 0.2163, 0.0913, 0.7492], ["Hg", "2a", 0, 0, 0], ["Mn", "2d", 0.5, 0, 0.5], ["Cl", "4e", 0.1224, 0.1798, 0.4327], ["Cl", "4e", 0.2549, 0.6923, 0.4297], ["Cl", "4e", 0.3976, 0.0475, 0.2597]], "relaxed_in": "r²SCAN+U (U = 1.7 eV on Mn)", "starting_structure": "a calculated one from the Alexandria database"}, "values": {"filled_shells": {"Hg 5d": {"electrons_per_atom": 10.0, "centre_eV": -5.79, "lower_mark_eV": -6.2, "upper_mark_eV": -4.0}, "Mn 3d": {"electrons_per_atom": 5.2, "centre_eV": -2.93, "lower_mark_eV": -4.0, "upper_mark_eV": -0.8}, "Cl 3p": {"electrons_per_atom": 5.7, "centre_eV": -2.21, "lower_mark_eV": -4.1, "upper_mark_eV": -1.1}}, "shares_within_0.3_eV_of_the_valence_band_top_percent": {"Cl 3p": 66, "Mn 3d": 27, "Hg 5d": 4, "the rest": 2}, "shares_within_0.3_eV_of_the_conduction_band_bottom_percent": {"Cl 3p": 27, "Mn 3d": 1, "the rest": 72}, "shares_of_the_highest_filled_state_percent": {"Cl 3p": 68, "Mn 3d": 26, "Hg 5d": 6, "the rest": 1}, "shares_of_the_lowest_empty_state_percent": {"Cl 3p": 22, "the rest": 77}}, "ground_state": {"method": "r²SCAN+U", "program": "our DFT code", "energy_above_hull_meV_per_atom": 32, "magnetic_order": "antiferromagnetic"}, "notes_on_the_results": {"notes": ["The rest of the states lies in shells that aren't named, such as most elements' outer s, or in no orbital, as between the atoms. At the conduction-band bottom it is so large that the named shells are a poor description. Most metals' empty p shells aren't projected on, so their neighbours' counts and shares take in part of that weight."]}, "run_times": {"this_property": ["Our DFT code, r²SCAN+U single point with density of states (40 atoms, 3×3×3 k-mesh, 6×6×6 k-mesh for the density of states, spin-polarised): 2.2 min on 16 vCPUs (AMD EPYC)."]}}